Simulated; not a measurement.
{"formula": "Mn3Cr2V(PO4)6", "space_group": "P1", "property": "refractive index and optical absorption", "method": {"name": "r²SCAN+U by independent particles, moved to HSE06's gap, without excitons, local fields, phonons or spin–orbit coupling", "program": "dft", "known_error": "We have no test on magnets, and in our tests on 54 other crystals with direct gaps over 1.2 eV, it missed the refractive index measured below the gap by 3% on average."}, "notes": ["HSE06 can hold up moments and open a false gap in a compound that is really a metal, as many with one d electron or a mixed valence are.", "The onsets share the error of HSE06's gap. In our tests on 44 magnetic insulators of 3d metals, HSE06 missed the measured gap, mostly an edge of absorption, by 0.7 eV on average, and was usually too wide.", "Coordinates of k are in the reciprocal axes of the conventional cell.", "The remaining notes are on the crystal's structure and ground state.", "In our tests on oxides, the gap in r²SCAN with a U missed measured ones by 0.5 eV on average, and was about as often too wide as too narrow.", "r²SCAN+U can choose the wrong magnetic order, or give one to a crystal that really has none."], "caution": "Some of these results are doubtful; see the notes after them.", "structure": {"cell": {"a": 8.243, "b": 8.24, "c": 8.383, "alpha": 62.35, "beta": 62.2, "gamma": 62.45}, "sites": [["Mn", "1a", 0, 0, 0], ["Mn", "1a", 0.206, 0.2049, 0.2073], ["Mn", "1a", 0.5073, 0.4904, 0.498], ["Cr", "1a", 0.3552, 0.3525, 0.3562], ["Cr", "1a", 0.8585, 0.847, 0.8536], ["V", "1a", 0.7056, 0.7042, 0.7131], ["P", "1a", 0.1102, 0.4051, 0.8018], ["P", "1a", 0.3111, 0.8927, 0.6028], ["P", "1a", 0.4037, 0.8001, 0.104], ["P", "1a", 0.6095, 0.2982, 0.9088], ["P", "1a", 0.8052, 0.1025, 0.4166], ["P", "1a", 0.9024, 0.6066, 0.307], ["O", "1a", 0.0411, 0.2434, 0.8451], ["O", "1a", 0.1033, 0.4567, 0.306], ["O", "1a", 0.1067, 0.9023, 0.7501], ["O", "1a", 0.1752, 0.3845, 0.9503], ["O", "1a", 0.2433, 0.8565, 0.0283], ["O", "1a", 0.2627, 0.4213, 0.5977], ["O", "1a", 0.3104, 0.0941, 0.4586], ["O", "1a", 0.3664, 0.7352, 0.5243], ["O", "1a", 0.3824, 0.9457, 0.1758], ["O", "1a", 0.415, 0.5949, 0.2486], ["O", "1a", 0.4637, 0.2965, 0.1079], ["O", "1a", 0.4621, 0.8363, 0.6947], ["O", "1a", 0.5397, 0.3281, 0.7591], ["O", "1a", 0.5987, 0.2605, 0.4285], ["O", "1a", 0.6099, 0.7773, 0.9454], ["O", "1a", 0.6934, 0.4602, 0.8462], ["O", "1a", 0.75, 0.533, 0.3363], ["O", "1a", 0.772, 0.0957, 0.924], ["O", "1a", 0.7767, 0.9417, 0.6194], ["O", "1a", 0.8496, 0.0355, 0.2586], ["O", "1a", 0.8381, 0.688, 0.4661], ["O", "1a", 0.9229, 0.7606, 0.1034], ["O", "1a", 0.9477, 0.6091, 0.7787], ["O", "1a", 0.9516, 0.1703, 0.4024]], "relaxed_in": "r²SCAN+U (U = 1.7 eV on Mn, 1 eV on Cr and 1 eV on V)", "starting_structure": "a calculated one from the Materials Project"}, "values": {"refractive_index_at_long_wavelengths": 2.04, "electronic_permittivity": 4.14, "refractive_index_at_589_nm": 2.0, "refractive_index_at_589_nm_by_polarisation": {"at 42° from c": 1.93, "at 21° from b": 2.0, "at 44° from a": 2.07}, "birefringence_at_long_wavelengths": 0.036, "birefringence_at_589_nm": 0.141, "abbe_number": null, "onset_of_direct_absorption_at_1_per_μm_eV": 1.44, "onset_above_band_gap_eV": 0.0, "onset_of_direct_absorption_at_10_per_μm_eV": 1.55, "direct_absorption_at_589_nm_per_μm": 1.7, "efficiency_of_an_ideal_solar_cell_0.5_μm_thick_by_direct_absorption_percent": 30.1}, "ground_state": {"method": "r²SCAN+U", "program": "dft", "energy_above_hull_meV_per_atom": 90, "magnetic_order": "ferrimagnetic", "kind_of_order_is_decided_in_this_method": false}, "notes_on_the_results": {"notes": ["Every transition is moved up by 0.94 eV, which makes the least direct gap 1.44 eV, as in HSE06. That is also its band gap.", "The transition across r²SCAN+U's least direct gap, at the zone-boundary point k = (0, 0.5, 0.5), is weak: its Kane energy 2|p|²/m is 0.03 eV, as a mean over polarisations. No transition at that point up to 3.0 eV higher has a mean Kane energy of 1 eV.", "The polarisations' onsets lie close together: their spread, from where one reaches 1 per μm to where all do, is 0.06 eV.", "Up to 8 eV, the mean ε₂, smoothed by 0.1 eV, has peaks of 2.8 at 1.6 eV, 2.2 at 2.6 eV, 1.6 at 3.9 eV and 2.5 at 6.2 eV.", "Light of 589 nm lies above the direct gap, so the index there is the real part of a complex one, which we haven't tested and which can change fast with the wavelength. The mean index rises by 0.2759 from 656 to 486 nm, for an Abbe number of 3.7, which doesn't count, since the crystal absorbs at or near those wavelengths.", "Sunlight (AM1.5G) offers 31.3 mA/cm² above the band gap of 1.44 eV, of which a film 500 nm thick on a mirror, with no reflection at its front, absorbs 28.7. With only the radiative loss of a perfect absorber with that gap, a film's efficiency would be 30.1%. That is as uncertain as the absorption near the edge.", "The shift exceeds the gap that it corrects, so the strength of the absorption near the edge is uncertain. Where that absorption is strong, the index is uncertain too, even at long wavelengths. In a magnet one shift for all transitions is crude, and those within an ion's own shell, which colour many such crystals, are missing.", "The remaining notes are on the crystal's structure and ground state.", "The magnetic order is undecided, since the lowest states are too close to rank with confidence.", "The gap depends on the order: in r²SCAN+U and on the same k-points, another state, with opposed spins and no net moment, has a gap that is 0.14 eV wider."]}, "run_times": {"this_property": ["HSE06 single point with band energies (36 atoms, 3×3×3 k-mesh, bands at 7 k-points, spin-polarised): 2.2 min on 32 vCPUs (Intel Xeon).", "r²SCAN+U single point with independent-particle optics (36 atoms, 120 k-points, 60-point k-mesh for the optics, 259 bands, k·p interpolation between the k-points, spin-polarised): 8.2 min on 16 vCPUs (Intel Xeon).", "r²SCAN+U single point with independent-particle optics (36 atoms, 120 k-points, 1 k-point for the optics, 75 empty bands, spin-polarised): 12 min on 16 vCPUs (Intel Xeon).", "Together these used 6.6 vCPU-hours."]}}